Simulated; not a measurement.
{"step": "Ni(iPr-amd)2* → Ni(iPr-amd)* + iPr-amd*", "covered_by": "Si*, 4 in the cell, or 2.6 a nm²", "abbreviations": {"iPr-amd": "N,N'-diisopropylacetamidinate, C8H17N2"}, "face": "NiSi(111)", "about": "Part of a network of reactions for the thermal atomic layer deposition of NiSi on itself. The slab was cut from the crystal at rev-vdW-DF2's lattice (a = 5.156, b = 3.364, c = 5.600 Å), and is 8.2 Å thick, with its lowest 57% of atoms held and Ni and Si outermost. In rev-vdW-DF2 it had the lowest surface energy, by only 1 to 3%, of 39 endings of 9 low-index faces that aren't polar, each in its smallest cell, at chemical potentials midway between those of the film's equilibria with its two neighbouring solids. In rev-vdW-DF2's tests of this slab with Cl, CO and an adatom, a finer k-mesh than the energies' moved an energy of adsorption by up to 0.01 eV (0.8%), a wider cell (where the site was the same) by 0.009 eV (0.7%), and more held layers by 0.03 eV (2.3%), where the percentages are of those energies' mean size.", "method": "Plane-wave PAW DFT in our DFT code. rev-vdW-DF2 made the structures and vibrations, from starts that learned potentials proposed, and r²SCAN+rVV10, optB88-vdW and RPBE are single points on those structures. optB88-vdW is close kin to rev-vdW-DF2, so their agreement shows little. RPBE has no dispersion, so it binds large fragments too weakly, to the slab and to each other. A star marks what is adsorbed. Energies are electronic, with no zero-point energy unless they say so. PET-MAD ran with D3 dispersion. The slab is Ni56Si64, with its lowest 68 atoms held, in a cell of 1.54 nm² by 27.5 Å, with a dipole correction. Its k-mesh is 2×2 shifted for structures and 3×3 shifted for energies, which are extrapolated from a Gaussian smearing of 0.2 eV. Each energy had a search for lower electronic states. rev-vdW-DF2's also tested for a magnet, and the other methods have spin only where it found one. In a bond or a structure the slab's atoms are marked (s) and the layer's (l), and z is from the slab's highest atom under the layer alone. Atoms count as bonded within 1.22 times the sum of their covalent radii plus 0.1 Å, and hollows of different stacking aren't told apart. Wavenumbers are with the slab held still, so by the reduced mass the stretch of a bond to one of its atoms is too low, by up to about half where that atom is much the lighter. The layer is held still too, so the stretch of a heavy atom's bond to one of its light atoms can be several times too low. The layer serves as the surface. Its atoms stay near their places in the lowest arrangement found in which all touch the slab, and none of the slab's moves by over about 1.8 Å. Each energy is taken against that layer alone. Whatever the equation names is added to the whole layer. Whether such a layer would form, or last at a process's temperature, isn't tested here. Each reactant and product is at its lowest found, in a cell of its own with the whole layer.", "the_layer_alone_in_rev-vdW-DF2": {"copies_by_their_bonds": {"Si to 2 Ni and 3 Si": 4}}, "search": "The learned potential PET-MAD began 64 scans, and refined the lowest. DFT tried 2 of its lowest paths, and a lower one may exist. Moves between sites are taken to be faster than the step.", "known_errors": ["Against 15 barriers of small molecules on Ru, Rh, Ir and NiAl, derived from measurements (three are those of functionals that match molecular beams, one of them RPBE), the mean absolute error was 0.41 eV (46% of the mean size) in rev-vdW-DF2, 0.50 (55%) in r²SCAN+rVV10, 0.35 (39%) in optB88-vdW and 0.16 (18%) in RPBE. On average rev-vdW-DF2 put the 7 from the gas 0.56 eV (77%) too low, the 5 splittings on the surface 0.29 eV (31%) too low and the 3 recombinations 0.28 eV (22%) too high. In rev-vdW-DF2, 29 differences between them of over 0.2 eV (0.87 on average) were 58% off, and 86% had the right sign. So rev-vdW-DF2 missed our pass mark (0.2 eV and 25%, with differences under 50% off and 85% right in sign). RPBE met it. Trends between faces are barely tested. No measured case had a halogen, a precursor or a large ligand, or was on Mo or a silicide.", "In all 26 whole reactions that were checked against tabulated enthalpies (of metal halides, carbonyls and RuO₄), all four methods put the way from the gaseous precursor to the film too far uphill, by a mean 1.6 to 1.9 eV a molecule (47% to 57% of the mean size). Their spread doesn't show this error, and how it's shared among the steps is unknown.", "That check is of clean faces. Among spectators only two values were checked, water's binding among O on Ru and CO's barrier to burning among O on Rh (with 0.44 of a layer, against the measured 0.5), and the mean absolute error was 0.18 eV (20% of the mean size) in rev-vdW-DF2, 0.33 (37%) in r²SCAN+rVV10, 0.18 (21%) in optB88-vdW and 0.27 (30%) in RPBE. These are too few for a pass.", "A lower arrangement may exist. A fragment that is no step's reactant has seldom had such a start.", "Of 161 random states and tops on covered faces, a search twice as long from another seed found one lower by over 0.1 eV for 29 (18%), by 1.12 eV at most, and only a higher one for 25. It found one for 1 of the 2 that had none.", "In 14 random cases with no spin in the narrower cells, VASP's r²SCAN+rVV10 gave the saddles' heights over their two ends within 0.008 eV of this program's on average (1.0% of their mean size), and 0.04 eV at worst."], "outcome": "On the lowest proposed path DFT couldn't converge this step's saddle, so the barrier is only an estimate, which may be too high or too low. The top is no stationary point: DFT relaxed it with its reacting coordinates held where PET-MAD's path was highest, and with springs on any other bond within the adsorbate that was about to part. An earlier saddle, 0.01 eV lower in rev-vdW-DF2, changes how the reactants are bound, and this top is from a further search that began beyond it. Its distances from the slab were held too, as a first relaxation slid away from that point or was otherwise unsound. ", "in_rev-vdW-DF2": {"apart": {"Ni(iPr-amd)2*": "Ni to 1 Ni and 4 Si; N to 1 Si (×2)"}, "at_the_top": {"bonds_to_the_slab_Å": {"Ni1–Si(s)": [2.18, 2.78], "Ni1–Ni(s)": [2.63], "N18–Si(l)": [1.77]}, "own_bonds_Å": {"C2–C6": 1.52, "Ni1–N7": 2.13, "C6–N7": 1.31, "N7–C8": 1.49, "C8–C10": 1.51, "C8–C14": 1.53, "C6–N18": 1.41, "N18–C19": 1.51, "C19–C21": 1.53, "C19–C25": 1.53, "C29–C33": 1.51, "Ni1–N34": 1.95, "C33–N34": 1.33, "N34–C35": 1.46, "C35–C37": 1.53, "C35–C41": 1.54, "Ni1–N45": 2.15, "C33–N45": 1.33, "N45–C46": 1.47, "C46–C48": 1.54, "C46–C52": 1.54}, "bader_charge_e": -0.82, "bader_charges_e": {"Ni1": 0.42, "C2": 0.0, "C6": 0.96, "N7": -1.06, "C8": 0.32, "C10": 0.01, "C14": 0.02, "N18": -1.39, "C19": 0.31, "C21": 0.01, "C25": 0.02, "C29": 0.01, "C33": 1.02, "N34": -1.12, "C35": 0.39, "C37": 0.01, "C41": 0.02, "N45": -1.13, "C46": 0.37, "C48": 0.02, "C52": 0.01}, "work_function_eV": {"the_layer_alone": 4.86, "with_it": 3.79}, "wavenumbers_cm-1": "29 34 51 55 57 65 75 78 86 94 94 105 105 123 127 137 139 147 154 163 167 169 184 192 210 214 224 232 238 254 265 267 278 292 298 306 324 345 346 357 374 390 402 414 431 436 454 469 504 523 533 567 581 654 662 758 782 790 838 849 867 887 888 896 900 907 910 911 915 927 940 970 979 1000 1001 1008 1044 1079 1086 1090 1097 1109 1115 1125 1131 1137 1141 1157 1172 1220 1289 1290 1291 1302 1308 1321 1326 1332 1334 1335 1340 1342 1344 1351 1354 1357 1358 1366 1403 1408 1413 1417 1419 1426 1427 1429 1431 1432 1435 1436 1438 1440 1446 1450 1454 1456 1460 1466 1476 1491 1503 2846 2875 2914 2916 2925 2927 2930 2939 2941 2943 2946 2958 2965 2973 2976 2986 2991 2996 3003 3004 3007 3008 3015 3016 3022 3022 3027 3036 3037 3041 3047 3058 3066 3067"}}, "notes": ["Ni(iPr-amd)2* is bound differently on the clean face (Ni to 2 Ni and 3 Si; N to 1 Si (×2)), so the two faces' values are of unlike states.", "The clean face's top is no saddle.", "The two faces' tops are bound in unlike ways, so their difference includes a change of path."], "doubts": ["Some of these results are doubtful; see the notes after them."], "notes_on_the_results": {"doubts": ["Ni(iPr-amd)2* moves an atom of the slab or the layer by 1.4 Å, so it doesn't simply lie on the face as that was cut.", "The clean face's top moves an atom of the slab by 1.01 Å, so it doesn't simply lie on the face as that was cut."]}, "run_times": ["a search for a fragment's layers with the learned potential PET-MAD (148 atoms): 4,664 s on 16 vCPUs (AMD EPYC).", "anneals by molecular dynamics, and relaxations with a learned potential, and not DFT (124 atoms): 151 s on one shared H100.", "relaxations with a learned potential, and not DFT (124 atoms): 2 s on one shared H100.", "rev-vdW-DF2 relaxation of a slab in our DFT code, 2 runs (124 atoms): 128 to 141 s each on 16 vCPUs (AMD EPYC).", "rev-vdW-DF2 single point on a slab in our DFT code, with a search for lower electronic states, 4 runs (124 to 179 atoms): 51 to 1,179 s each on 16 vCPUs (AMD EPYC).", "a search for a fragment's poses with the learned potential PET-MAD (179 atoms): 3,578 s on 16 vCPUs (Intel Xeon).", "a search for a step's saddles with the learned potential PET-MAD, 2 runs (179 atoms): 5,793 to 9,397 s each on 16 vCPUs (AMD EPYC).", "rev-vdW-DF2 search for a saddle and its ends in our DFT code, with the learned potential PET-MAD choosing the steps, 2 runs (179 atoms): 4,981 to 9,067 s each on 16 vCPUs (AMD EPYC, Intel Xeon).", "r²SCAN+rVV10 single point on a slab in our DFT code, with a search for lower electronic states, 2 runs (124 to 179 atoms): 375 to 550 s each on 16 vCPUs (AMD EPYC).", "optB88-vdW single point on a slab in our DFT code, with a search for lower electronic states, 2 runs (124 to 179 atoms): 142 to 151 s each on 16 vCPUs (AMD EPYC, Intel Xeon).", "RPBE single point on a slab in our DFT code, with a search for lower electronic states, 2 runs (124 to 179 atoms): 86 to 109 s each on 16 vCPUs (AMD EPYC).", "rev-vdW-DF2 relaxation of a held top in our DFT code, with the learned potential PET-MAD choosing the steps (179 atoms): 190 s on 16 vCPUs (AMD EPYC).", "rev-vdW-DF2 force constants of an adsorbate by finite differences in our DFT code, 10 runs (179 atoms): 860 to 3,542 s each on 16 vCPUs (AMD EPYC, Intel Xeon)."]}